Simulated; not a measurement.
{"formula": "Rb2CuMnCl5", "space_group": "Cmc2_1", "property": "Bader charges", "method": {"name": "r²SCAN+U+rVV10 (U = 1.7 eV on Mn), with Bader's analysis of the density", "program": "our DFT code", "known_error": "In our tests on over 100 crystals, our DFT code's and VASP's mean charges of an element differed by 0.01 e in the median, and by about 0.3 e at most, in perchlorates, where our DFT code's match a calculation with all the electrons."}, "notes": ["Sites are numbered by element in the order of the structure's list, and are given only where an element's atoms differ by 0.05 e or more.", "A Bader charge is not an oxidation state: in a salt it's usually smaller, and in an alloy it also counts how the atoms share the space.", "Our own script averages the atoms' charges, and gives any maximum of the density on a bond between two like atoms of a non-metal or metalloid to those atoms.", "The remaining notes are on the crystal's structure and ground state.", "r²SCAN binds monovalent Cu in halides too weakly against divalent Cu and the metal, by 0.3 to 0.5 eV for each Cu atom in our tests against measurement. So it makes the real CuCl, CuBr and CuI unstable, and halides with less Cu too stable.", "In our tests on five chlorides and bromides, the gap in r²SCAN with a U was up to 1.5 eV too narrow.", "r²SCAN+U+rVV10 can choose the wrong magnetic order, or give one to a crystal that really has none."], "caution": "The crystal's structure or ground state is in some doubt; see the notes after the results.", "structure": {"cell": {"a": 3.941, "b": 18.64, "c": 12.815}, "sites": [["Rb", "4a", 0, 0.1151, 0], ["Rb", "4a", 0, 0.1293, 0.3815], ["Cu", "4a", 0, 0.443, 0.2438], ["Mn", "4a", 0, 0.207, 0.6764], ["Cl", "4a", 0, 0.0692, 0.6532], ["Cl", "4a", 0, 0.2889, 0.0452], ["Cl", "4a", 0, 0.3065, 0.3114], ["Cl", "4a", 0, 0.3381, 0.6888], ["Cl", "4a", 0, 0.4979, 0.3978]], "relaxed_in": "r²SCAN+U+rVV10 (U = 1.7 eV on Mn)", "starting_structure": "a calculated one from the Alexandria database"}, "values": {"mean_charges_e": {"Rb": 0.86, "Cu": 0.62, "Mn": 1.45, "Cl": -0.76}, "charges_of_unlike_sites_e": {"Cl1": -0.7, "Cl2": -0.78, "Cl3": -0.77, "Cl4": -0.79, "Cl5": -0.75}, "mean_basin_volumes_Å3": {"Rb": 26.4, "Cu": 16.2, "Mn": 11.7, "Cl": 30.8}}, "ground_state": {"method": "r²SCAN+U+rVV10", "program": "our DFT code", "energy_above_hull_meV_per_atom": 39, "magnetic_order": "ferromagnetic", "kind_of_order_is_decided_in_this_method": false}, "notes_on_the_results": {"notes": ["The remaining notes are on the crystal's structure and ground state.", "The magnetic order is undecided, since the lowest states are too close to rank with confidence."]}, "run_times": {"this_property": ["Our DFT code, r²SCAN+U+rVV10 single point with Bader charges (18 atoms, 80 k-points, spin-polarised): 78 s on 16 vCPUs (Intel Xeon)."]}}